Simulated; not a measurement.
{"material": "amorphous Al₄₇Sr₁₉Hf₁₈La₁₆ oxide", "family": "amorphous high-κ oxides", "design": {"base": "Al", "second": "Sr", "second_percent": 19, "third": "La", "third_percent": 16, "fourth": "Hf", "fourth_percent": 18, "nitrogen": 0}, "nominal_atomic_percent": {"Al": 18.84, "Hf": 7.21, "La": 6.41, "O": 59.92, "Sr": 7.62}, "method": "The learned potential PET-MAD-S 1.6 cooled 6 melts of about 98 atoms (starting temperature 3300 to 3900 K) at 73 to 86 K/ps, with its pressure corrected to DFT's, to 45% of their starting temperature, and then to 300 K in a few ps. r²SCAN+rVV10 then relaxed each glass's atoms and volume at 0 K. Springs kept the hot anions from pairing. So fast a quench leaves more disorder than a real glass has, and the composition may really crystallise or unmix. VASP then calculated the cells in r²SCAN+rVV10 at one k-point, without spin. A cell counts as relaxed if no force is over 0.15 eV/Å. A learned potential proposes how the ions follow a strain or a field, and directions in which it slides are pinned. That can leave one cell's modulus a fifth too high. The moduli are Voigt's averages, an upper bound. Neighbours are counted within 1.32 times the cation's usual distance to its three nearest anions, and their means are over the cations. The mean bond length averages each kind of bond's median. The formation energy is from the elements' crystals and molecules, whose runs had their own cutoff and k-meshes, with no correction. The electrons' responses are plain r²SCAN's. The spectrum is of independent electrons on a finer mesh, with the empty bands raised by HSE06's shift. Tauc's line is fitted where α is 30,000 to 200,000 per cm, and no gap is given where it ends well below the cells' lowest transitions. The index is at 633 nm, from ε∞ in a finite field, with that spectrum's dispersion.", "check_against_measurements": {"summary": "Against measurements on dense films and bulk glasses of oxides and oxynitrides, this method's mean error, and its root-mean-square error in a change, were: density 1% low and 5% (45 cases); Young's modulus 18% low and 21% (29 cases); index 1% high and 3% (34 cases); dielectric constant κ 3% low and 37% (76 cases); Tauc gap 13% low and 23% (31 cases, and 1 with no value). Over amorphous materials of all sorts, they were 1% high and 2% for 50 bond lengths, and 1% high and 13% for 53 coordination numbers. No formation energy or thermal conductivity was compared.", "properties": {"density": {"bar": "met", "least_change_taken_as_resolved": "12%"}, "Young's modulus": {"bar": "missed, with an error in a change of 21% (23% among films), against a bar of 11% and 64% for predicting no change", "least_change_taken_as_resolved": "26%"}, "refractive index": {"bar": "missed, with an error in a change of 4.1% among films, against a bar of 3.5% and 19% for predicting no change", "least_change_taken_as_resolved": "7%"}, "dielectric constant κ": {"bar": "missed, with an error in a change of 37% (45% among films), against a bar of 15% and 90% for predicting no change", "least_change_taken_as_resolved": "57%"}, "Tauc gap": {"bar": "missed, with an error in a change of 23%, against a bar of 9% and 39% for predicting no change", "least_change_taken_as_resolved": "26%"}, "mean bond length": {"bar": "missed, with an error in a change of 2.7% among films, against a bar of 2% and 22% for predicting no change", "least_change_taken_as_resolved": "4%"}, "mean coordination number": {"bar": "missed, with an error in a change of 13% (15% among films), against a bar of 10% and 69% for predicting no change", "least_change_taken_as_resolved": "17%"}}}, "density_g_per_cm3": {"mean": 5.181, "standard_error": 0.061, "cells": 6}, "youngs_modulus_gpa": {"mean": 103.064, "standard_error": 5.039, "cells": 6}, "refractive_index": {"mean": 1.834, "standard_error": 0.008, "cells": 4}, "static_dielectric_constant": {"mean": 13.949, "standard_error": 0.779, "cells": 4}, "tauc_gap_ev": {"mean": 5.76, "standard_error": 0.082, "cells": 4}, "mean_coordination": {"mean": 5.523, "standard_error": 0.086, "cells": 6}, "mean_bond_length_angstrom": {"mean": 2.184, "standard_error": 0.01, "cells": 6}, "formation_energy_ev_per_atom": {"mean": -3.438, "standard_error": 0.01, "cells": 6}, "reuss_lower_bound_on_youngs_modulus_gpa": 95.339, "neighbours": {"Al": {"O": {"number": 4.227, "median_distance_angstrom": 1.773}}, "Hf": {"O": {"number": 6.048, "median_distance_angstrom": 2.088}}, "La": {"O": {"number": 7.0, "median_distance_angstrom": 2.51}}, "O": {"Al": {"number": 1.325, "median_distance_angstrom": 1.773}, "Hf": {"number": 0.724, "median_distance_angstrom": 2.088}, "La": {"number": 0.758, "median_distance_angstrom": 2.51}, "Sr": {"number": 0.892, "median_distance_angstrom": 2.595}}, "Sr": {"O": {"number": 6.956, "median_distance_angstrom": 2.595}}}, "spectrum": {"note": "Near and below the gap it includes the defect states that so fast a quench leaves.", "photon_energy_ev": [4.8, 5.3, 5.8, 6.3, 6.8, 7.3, 7.8, 8.3, 8.8], "epsilon_2": [0.001, 0.008, 0.062, 0.281, 0.916, 1.902, 2.63, 3.132, 3.481]}, "notes_on_the_results": {"remarks": ["HSE06's highest filled and lowest empty levels at Γ, which may be a defect's, lie 4.67, 5.07, 5.40, 5.43 eV apart in the cells. It puts the six levels on each side of the gap 1.19 eV further apart, on average, than r²SCAN does.", "Tauc's line is fitted to the cells' mean r²SCAN spectrum of independent electrons, raised by that much, where α is 30,000 to 200,000 cm⁻¹. α first reaches 10,000 cm⁻¹ at 5.85 eV and 100,000 cm⁻¹ at 6.70 eV.", "The cells' own indices are 1.817, 1.823, 1.841, 1.854, and those cells' mean density is 5.246 g/cm³."]}, "run_times": ["melt and quench on the learned potential PET-MAD-S 1.6 (with VASP's single points, to correct its pressure), 6 runs (95 to 102 atoms): 6,127 to 7,832 s each on 4 vCPUs (AMD EPYC).", "r²SCAN+rVV10 relaxation in VASP, 6 runs (95 to 102 atoms): 427 to 1,310 s each on 16 vCPUs (AMD EPYC, Intel Xeon).", "r²SCAN response to a field in VASP, 4 runs (95 to 102 atoms): 1,554 to 4,990 s each on 16 vCPUs (AMD EPYC).", "r²SCAN+rVV10 force constants in VASP, 4 runs (95 to 102 atoms): 662 to 1,087 s each on 16 vCPUs (AMD EPYC).", "r²SCAN+rVV10 elastic constants in VASP, 6 runs (95 to 102 atoms): 1,091 to 2,996 s each on 16 vCPUs (AMD EPYC).", "HSE06 levels in VASP, 4 runs (95 to 102 atoms): 159 to 427 s each on 16 vCPUs (AMD EPYC, Intel Xeon).", "r²SCAN optical spectrum in VASP, 4 runs (95 to 102 atoms): 936 to 1,352 s each on 16 vCPUs (AMD EPYC)."]}